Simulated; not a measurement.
{"series": "CH2CCH2* + O* → CH2CCH* + OH*, on the clean faces of conductors", "what_changes": "the face", "about": "These values are gathered from the members' own records, and the series may have further members that aren't given here. A pair of members is compared in the methods that have both. The methods disagree on it if two put it in opposite orders, each by more than any stated margin, and it's otherwise too close to tell if one is within that margin. Signs are counted likewise. A percentage is null where the mean size is within the margin. Agreement between methods doesn't show that they're right.", "quantities": [{"quantity": "the reaction's energy, in eV", "methods_and_checks": ["Plane-wave PAW DFT. rev-vdW-DF2 made the structures and vibrations, from starts that learned potentials proposed, and r²SCAN+rVV10, optB88-vdW and RPBE are single points on those structures. optB88-vdW is close kin to rev-vdW-DF2, so their agreement shows little, and RPBE has no dispersion, so it binds large fragments too weakly. A star marks what is adsorbed. Each fragment is alone in its cell on a clean face, where a film that grows is crowded and rough. Energies are electronic, with no zero-point energy unless they say so. Against 9 binding energies of H, O and small molecules on Ru, Rh and Ir, derived from measurements, the mean absolute error was 0.33 eV (29% of the mean size) in rev-vdW-DF2, 0.49 (43%) in r²SCAN+rVV10, 0.33 (29%) in optB88-vdW and 0.29 (25%) in RPBE. In rev-vdW-DF2, all of them were too strong. RPBE's error is mostly that of NH₃ and two alkanes, which it binds too weakly or not at all. In rev-vdW-DF2, 7 differences between them of over 0.2 eV (0.61 on average) were 25% off, and 100% had the right sign. So rev-vdW-DF2 missed our pass mark (0.2 eV and 25%, with differences under 50% off and 85% right in sign). Trends between faces are barely tested. No measured case had a halogen, a precursor or a large ligand, or was on Mo or a compound."], "members": [{"member": "Ir(111)", "rev-vdW-DF2": 0.09, "r²SCAN+rVV10": 0.09, "optB88-vdW": 0.15, "RPBE": 0.1}, {"member": "Ir(211)", "rev-vdW-DF2": -0.19, "r²SCAN+rVV10": -0.37, "optB88-vdW": -0.06, "RPBE": 0.09}, {"member": "Mo(111)", "rev-vdW-DF2": -0.17, "r²SCAN+rVV10": -0.26, "optB88-vdW": -0.03, "RPBE": -0.16}, {"member": "Mo(321)", "rev-vdW-DF2": 0.01, "r²SCAN+rVV10": 0.02, "optB88-vdW": -0.03, "RPBE": -0.15}, {"member": "Pt(111)", "rev-vdW-DF2": 0.04, "r²SCAN+rVV10": 0.07, "optB88-vdW": 0.09, "RPBE": 0.0}, {"member": "Ru(0001)", "rev-vdW-DF2": 0.23, "r²SCAN+rVV10": 0.24, "optB88-vdW": 0.32, "RPBE": 0.23}, {"member": "Ru(10-11)", "rev-vdW-DF2": 0.08, "r²SCAN+rVV10": 0.04, "optB88-vdW": 0.08, "RPBE": 0.12}], "agreement": {"margin": 0.05, "all methods but RPBE": {"on_each_member's_sign": {"agree": 3, "disagree": 0, "too_close_to_tell": 4}, "on_each_pair's_order": {"agree": 13, "disagree": 0, "too_close_to_tell": 8}}, "all methods": {"on_each_member's_sign": {"agree": 2, "disagree": 1, "too_close_to_tell": 4}, "on_each_pair's_order": {"agree": 10, "disagree": 3, "too_close_to_tell": 8}}, "r²SCAN+rVV10 against rev-vdW-DF2": {"on_each_member's_sign": {"agree": 4, "disagree": 0, "too_close_to_tell": 3}, "on_each_pair's_order": {"agree": 15, "disagree": 0, "too_close_to_tell": 6}, "mean_difference": -0.0371, "mean_absolute_difference_as_percent_of_the_mean_size": 44.4, "mean_absolute_difference_in_changes_between_members_as_percent_of_their_mean_size": 47.6}, "optB88-vdW against rev-vdW-DF2": {"on_each_member's_sign": {"agree": 4, "disagree": 0, "too_close_to_tell": 3}, "on_each_pair's_order": {"agree": 14, "disagree": 0, "too_close_to_tell": 7}, "mean_difference": 0.0614, "mean_absolute_difference_as_percent_of_the_mean_size": 63.0, "mean_absolute_difference_in_changes_between_members_as_percent_of_their_mean_size": 45.4}, "RPBE against rev-vdW-DF2": {"on_each_member's_sign": {"agree": 4, "disagree": 1, "too_close_to_tell": 2}, "on_each_pair's_order": {"agree": 11, "disagree": 2, "too_close_to_tell": 8}, "mean_difference": 0.02, "mean_absolute_difference_as_percent_of_the_mean_size": 66.7, "mean_absolute_difference_in_changes_between_members_as_percent_of_their_mean_size": 80.5}}}, {"quantity": "the barrier, as the rise from the reactants to the highest of them, the top and the products, in eV", "methods_and_checks": ["Plane-wave PAW DFT. rev-vdW-DF2 made the structures and vibrations, from starts that learned potentials proposed, and r²SCAN+rVV10, optB88-vdW and RPBE are single points on those structures. optB88-vdW is close kin to rev-vdW-DF2, so their agreement shows little, and RPBE has no dispersion, so it binds large fragments too weakly. A star marks what is adsorbed. Each fragment is alone in its cell on a clean face, where a film that grows is crowded and rough. Energies are electronic, with no zero-point energy unless they say so. Against 15 barriers of small molecules on Ru, Rh, Ir and NiAl, derived from measurements (three are those of functionals that match molecular beams, one of them RPBE), the mean absolute error was 0.41 eV (46% of the mean size) in rev-vdW-DF2, 0.50 (55%) in r²SCAN+rVV10, 0.35 (39%) in optB88-vdW and 0.16 (18%) in RPBE. On average rev-vdW-DF2 put the 7 from the gas 0.56 eV (77%) too low, the 5 splittings on the surface 0.29 eV (31%) too low and the 3 recombinations 0.28 eV (22%) too high. In rev-vdW-DF2, 29 differences between them of over 0.2 eV (0.87 on average) were 58% off, and 86% had the right sign. So rev-vdW-DF2 missed our pass mark (0.2 eV and 25%, with differences under 50% off and 85% right in sign). RPBE met it. Trends between faces are barely tested. No measured case had a halogen, a precursor or a large ligand, or was on Mo or a silicide."], "members": [{"member": "Ir(111)", "rev-vdW-DF2": 1.39, "r²SCAN+rVV10": 1.5, "optB88-vdW": 1.43, "RPBE": 1.43}, {"member": "Ir(211)", "rev-vdW-DF2": 1.77, "r²SCAN+rVV10": 1.86, "optB88-vdW": 1.8, "RPBE": 1.68}, {"member": "Mo(111)", "rev-vdW-DF2": 1.04, "r²SCAN+rVV10": 1.08, "optB88-vdW": 1.07, "RPBE": 0.89}, {"member": "Mo(321)", "rev-vdW-DF2": 1.13, "r²SCAN+rVV10": 1.19, "optB88-vdW": 1.19, "RPBE": 1.11}, {"member": "Pt(111)", "rev-vdW-DF2": 1.29, "r²SCAN+rVV10": 1.44, "optB88-vdW": 1.32, "RPBE": 1.29}, {"member": "Ru(0001)", "rev-vdW-DF2": 1.43, "r²SCAN+rVV10": 1.54, "optB88-vdW": 1.49, "RPBE": 1.44}, {"member": "Ru(10-11)", "rev-vdW-DF2": 1.21, "r²SCAN+rVV10": 1.27, "optB88-vdW": 1.21, "RPBE": 1.2}], "agreement": {"margin": 0.05, "all methods but RPBE": {"on_each_member's_sign": {"agree": 7, "disagree": 0}, "on_each_pair's_order": {"agree": 19, "disagree": 0, "too_close_to_tell": 2}}, "all methods": {"on_each_member's_sign": {"agree": 7, "disagree": 0}, "on_each_pair's_order": {"agree": 19, "disagree": 0, "too_close_to_tell": 2}}, "r²SCAN+rVV10 against rev-vdW-DF2": {"on_each_member's_sign": {"agree": 7, "disagree": 0}, "on_each_pair's_order": {"agree": 20, "disagree": 0, "too_close_to_tell": 1}, "mean_difference": 0.0886, "mean_absolute_difference_as_percent_of_the_mean_size": 6.7, "mean_absolute_difference_in_changes_between_members_as_percent_of_their_mean_size": 16.2}, "optB88-vdW against rev-vdW-DF2": {"on_each_member's_sign": {"agree": 7, "disagree": 0}, "on_each_pair's_order": {"agree": 19, "disagree": 0, "too_close_to_tell": 2}, "mean_difference": 0.0357, "mean_absolute_difference_as_percent_of_the_mean_size": 2.7, "mean_absolute_difference_in_changes_between_members_as_percent_of_their_mean_size": 8.4}, "RPBE against rev-vdW-DF2": {"on_each_member's_sign": {"agree": 7, "disagree": 0}, "on_each_pair's_order": {"agree": 20, "disagree": 0, "too_close_to_tell": 1}, "mean_difference": -0.0314, "mean_absolute_difference_as_percent_of_the_mean_size": 3.5, "mean_absolute_difference_in_changes_between_members_as_percent_of_their_mean_size": 26.6}}}]}